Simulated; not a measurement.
{"formula": "La3BiNTe", "space_group": "P2_1/m", "property": "band gap", "method": {"name": "HSE06, without phonons or spin–orbit coupling, but for the values that name the coupling", "program": "dft", "known_error": "In our tests HSE06 closed several narrow gaps, of up to 0.3 eV, and an optical one of 0.75 eV. A zero can also be false where the real crystal has a lower symmetry."}, "notes": ["The calculation keeps the crystal's symmetry, so it could miss a gap that needs orbitals or charges to order, or atoms to pair."], "structure": {"cell": {"a": 9.615, "b": 4.395, "c": 9.646, "beta": 99.22}, "sites": [["La", "2e", 0.0984, 0.25, 0.3342], ["La", "2e", 0.5994, 0.25, 0.3296], ["La", "2e", 0.8489, 0.25, 0.9892], ["Bi", "2e", 0.1673, 0.25, 0.7117], ["N", "2e", 0.0819, 0.25, 0.0997], ["Te", "2e", 0.6467, 0.25, 0.6644]], "relaxed_in": "r²SCAN+rVV10", "starting_structure": "a calculated one from the Alexandria database"}, "values": {"band_gap_eV": 0.0, "band_gap_with_spin_orbit_eV": 0.0}, "ground_state": {"method": "r²SCAN+rVV10", "program": "dft", "energy_above_hull_meV_per_atom": 111, "band_gap_eV": 0.0, "band_gap_with_spin_orbit_eV": 0.0, "magnetic_order": "none"}, "notes_on_the_results": {"notes": ["When HSE06 is made self-consistent with spin–orbit coupling, there is still no gap."]}, "run_times": {"this_property": ["HSE06 single point with band energies (12 atoms, 48 k-points, bands at 9 k-points): 30 s on 32 vCPUs (AMD EPYC).", "r²SCAN+SOC single point with band energies (12 atoms, 72 k-points, with a search for the band edges over many further k-points): 75 s on 16 vCPUs (Intel Xeon).", "HSE06+SOC single point with band energies (12 atoms, 48 k-points, bands at 1 k-point): 5.4 min on 16 vCPUs (AMD EPYC).", "r²SCAN single point (12 atoms, 24 k-points): 8 s on 4 vCPUs (AMD EPYC).", "r²SCAN single point (12 atoms, 210 k-points): 15 s on 16 vCPUs (AMD EPYC).", "r²SCAN single point with band energies (12 atoms, 120 k-points, bands at 186 k-points): 26 s on 16 vCPUs (AMD EPYC).", "Together these used 2.2 vCPU-hours."]}}